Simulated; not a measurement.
{"formula": "TiRhIrCu", "space_group": "Pmmm", "property": "magnetic moments under pressure", "method": {"name": "r²SCAN, from cells of slightly less and more volume with the shape and atoms relaxed, at 0 K", "program": "dft", "known_error": "In our tests of r²SCAN on three strongly magnetic metals, the net moment's fall with pressure was within 12% of the measured one in two of them, but three times too small in YFe₂, and in 29 crystals whose d ln m/d ln V was 1 or more, another meta-GGA found no magnetic order in half, and typically differed by a factor of two in the rest."}, "notes": ["The values leave out spin–orbit coupling."], "caution": "The crystal's structure or ground state is in some doubt; see the notes after the results.", "values": {"log_moment_slope_with_log_volume": 5.57, "hydrostatic_bulk_modulus_GPa": 239}, "structure": {"cell": {"a": 3.529, "b": 3.914, "c": 3.928}, "sites": [["Ti", "1a", 0, 0, 0], ["Rh", "1f", 0.5, 0.5, 0], ["Ir", "1d", 0.5, 0, 0.5], ["Cu", "1g", 0, 0.5, 0.5]], "relaxed_in": "r²SCAN", "starting_structure": "a calculated one from the Alexandria database"}, "ground_state": {"method": "r²SCAN", "program": "dft", "energy_above_hull_meV_per_atom": 49, "magnetic_order": "ferromagnetic", "kind_of_order_is_decided_in_this_method": false}, "notes_on_the_results": {"notes": ["With 2% less and more volume (steps of 0.02 in ln V), and the shape and atoms relaxed, in the same magnetic order, the pressure changes by +5.00 and −4.55 GPa, which is a bulk modulus of 239 GPa. Each 1% of volume changes a by 0.34%, b by 0.35% and c by 0.31%.", "The integral of the spin density's size, which is 0.12 μB per atom, changes by −12.11% when squeezed and by +10.18% when stretched, so d ln m/d ln V is 5.57. The net moment changes by −0.031 and +0.024 μB per formula unit.", "The remaining notes are on the crystal's structure and ground state.", "The magnetic order is undecided, since the lowest states are too close to rank with confidence. DFT often gives a metal weak moments that the real one lacks, so this one's may not be real."]}, "run_times": {"this_property": ["r²SCAN relaxation in a fixed cell, 6 runs (4 atoms, 3,744 k-points, spin-polarised, 1 step): 17 to 37 s each on 16 vCPUs (Intel Xeon), summing to 2.5 min."]}}